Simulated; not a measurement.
{"formula": "LaRh2Al9", "space_group": "P6/mmm", "property": "relaxed structure and formation energy", "method": {"name": "r²SCAN", "program": "dft", "known_error": "On alloys and other crystals with few anions or none in our tests, it missed measured formation enthalpies by 0.05 eV per atom and volumes by 1.5% on average. Its competing phases and elements may have used any of our builds. Put on one zero, their energies agreed within 0.13 meV per atom in nine of ten, but about one magnetic run in fifty ended in another state."}, "notes": ["A learned potential took the relaxation's first steps, and DFT finished it. No distortion of lower symmetry was looked for, except any that an order of spins or orbitals brings, so the crystal may be unstable against one.", "The hull is built from a list of measured and predicted phases of these elements, in the same method. Most of those were relaxed by a learned potential and then loosely by DFT, which in a few left the potential's cell as it was.", "In our tests the cohesive energies of 22 transition metals missed by 0.4 eV per atom on average, and a compound carries its elements' errors in proportion.", "The states at the Fermi level are averaged over about 0.1 eV.", "A label such as Al1 counts that element's sites, in the structure's order.", "The formation energy is relative to double hcp La, fcc Rh and fcc Al."], "structure": {"cell": {"a": 8.018, "c": 3.969}, "sites": [["La", "1a", 0, 0, 0], ["Rh", "2c", "1/3", "2/3", 0], ["Al", "3f", 0.5, 0, 0], ["Al", "6m", 0.2093, 0.4186, 0.5]], "relaxed_in": "r²SCAN", "before_relaxation": {"source": "a calculated one from the Alexandria database", "space_group": "P6/mmm", "cell": {"a": 8.09, "c": 3.937}, "sites": [["La", "1a", 0, 0, 0], ["Rh", "2c", "1/3", "2/3", 0], ["Al", "3f", 0.5, 0, 0], ["Al", "6m", 0.2068, 0.4136, 0.5]]}}, "values": {"formation_energy_eV_per_atom": -0.584, "energy_above_hull_meV_per_atom": 63, "cohesive_energy_eV_per_atom": 4.51, "band_gap_eV": 0.0, "states_at_fermi_level_per_eV_per_atom": 0.27, "unenhanced_sommerfeld_coefficient_mJ_per_K2_per_mol_of_atoms": 0.64, "density_g_per_cm3": 4.42, "volume_Å3_per_atom": 18.41, "magnetic_order": "none", "dimensions_of_bonding": 3, "is_polar": false, "nearest_neighbours_Å": {"Rh–Al": 2.31, "La–Al": 3.52}, "neighbours": {"La": "12 Al at 3.52 Å and 2 La at 3.97 Å", "Rh": "9 Al (3 at 2.31 and 6 at 2.63 Å)", "Al1": "2 Rh at 2.31 Å (180° apart) and 8 Al at 2.88 Å", "Al2": "2 Rh at 2.63 Å, 8 Al (4 at 2.88, 2 at 2.91 and 2 at 2.98 Å) and 2 La at 3.52 Å"}, "shortest_distances_of_other_pairs_Å": {"Rh–Rh": 3.97}, "lowest_mixture_of_other_formulas": [{"formula": "LaRh2Al10", "space_group": "Cmcm", "share_of_atoms": 0.828, "formation_energy_eV_per_atom": -0.61, "structure_is_by_analogy": true}, {"formula": "La2Rh3Al9", "space_group": "Cmcm", "share_of_atoms": 0.137, "formation_energy_eV_per_atom": -0.833, "structure_is_from": "the Materials Project"}, {"formula": "Rh2Al5", "space_group": "P6_3/mmc", "share_of_atoms": 0.034, "formation_energy_eV_per_atom": -0.797, "structure_is_from": "the Materials Project"}], "energy_above_that_mixture_meV_per_atom": 63}, "notes_on_the_results": {"notes": ["Another structure of this formula, one from Alexandria in space group I4_1/amd, lies 53 meV per atom below the crystal. That structure has a formation energy of −0.637 eV per atom and 16.7 Å³ per atom, and is listed with 24 atoms in its primitive cell. On its own mesh of k-points, that structure's gap is zero in r²SCAN.", "No lower state came from starting with parallel or opposed spins."]}, "run_times": {"relaxation_and_ground_state": ["The learned potential PET-MAD, first guess at the structure, which DFT may not use (12 atoms): 12 s on 4 vCPUs (AMD EPYC).", "r²SCAN single point, 8 runs (12 atoms): from 10 s (225 k-points, light settings) to 22 s (225 k-points, spin-polarised, light settings) on 4 vCPUs (Intel Xeon), summing to 1.9 min.", "r²SCAN single point, 3 runs (24 atoms, spin-polarised, light settings): from 5 s (5×5×5 k-mesh) to 30 s (162 k-points) on 16 vCPUs, summing to 53 s.", "r²SCAN relaxation (12 atoms, 250 k-points, 5 steps): 10 s on 16 vCPUs (Intel Xeon).", "r²SCAN single point with band energies, 2 runs (12 atoms, 250 k-points): 11 s (bands at 108 k-points) and 26 s (bands at 316 k-points) on 16 vCPUs (Intel Xeon).", "r²SCAN single point with band energies, 2 runs (12 atoms, 250 k-points): 26 s (bands at 56 k-points) and 28 s (bands at 51 k-points) on 4 vCPUs (Intel Xeon).", "Together these used 39 vCPU-minutes."]}}